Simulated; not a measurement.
{"material": "Cr(110) on N-ended MoN(11−20) (δ-MoN structure)", "family": "metal films on ceramics with which they would react", "design": {"metal": "Cr(110)", "substrate": "MoN(11-20):N"}, "interface": "Cr(110) on N-ended MoN(11−20) (δ-MoN structure)", "metal_structure": "bcc", "model": "A clean film on a clean face, at 0 K. It is strained to a common cell with at least six of its atoms to a layer, and never to a smaller one or a multiple of that, even where the two lattices match, so it usually meets the face at many different sites. The work of adhesion is the work to part them, or twice the metal's surface energy if that is less. The contact angle follows from it by the Young–Dupré equation.", "method": "r²SCAN+rVV10 with PAW at 450 eV, in our DFT code. The learned potential PET-MAD searched for the face's reconstruction and the film's placing, and DFT relaxed the lowest that it found, with the ceramic's lower half held and the film's outer layers rigid. There is no dipole correction. Each material's crystal and surface energy, and an insulator's band edges, were calculated once beforehand, and aren't among this design's timed runs.", "check_against_measurements": {"summary": "This method failed its check. On 45 pairs that would react, changes in the work of adhesion were 1.3 J/m² from those of liquid drops, mostly read at second hand, where 0.45 was allowed and predicting none gives 0.94. Under half of the large changes had the right sign. The drops' works were divided by 0.78, for temperature. A real drop lies on the products of its reaction, while this film lies on the unreacted crystal. The angle was not scored, and the height and any barrier are unchecked.", "properties": {}}, "known_limit": "The work to part is the strained film's, while the metal's surface energy is the unstrained one. The contact angle, the cap on the work of adhesion and any interface energy therefore mix the two, and may be biased where the strain changes the film's area by over 5%, as it does in this cell. The size of that bias wasn't calculated.", "warnings": ["This face's ending names its highest atoms, or an ionic crystal's highest cation, which needn't make up its whole outer plane.", "This method makes chromium far too magnetic, with 2.4 to 2.8 μB inside test films and a lattice constant of 2.945 Å in our DFT code, and 2.7 μB and 2.950 Å for the crystal in VASP, against a measured 0.62 μB and 2.884 Å (as quoted by Harris-Lee et al. 2021, arXiv:2103.02532). Held nonmagnetic, in cells of other strains, its surface energy was a quarter higher, and its work to part about 0.1 J/m² higher on three oxides and 1.0 higher on one nitride. So its values needn't be real chromium's.", "The pair was screened for reactions by a potential with no spin, which can miss this metal's."], "caution": "Some of these results are doubtful; see the notes after them.", "work_of_adhesion_J_per_m2": 3.75, "work_to_part_J_per_m2": 3.75, "work_to_part_before_sides_relax_J_per_m2": 5.5, "work_to_part_by_PET_MAD_J_per_m2": 3.66, "given_back_as_sides_relax_J_per_m2": {"film": 0.42, "ceramic": 1.33}, "contact_angle_degrees": 79, "metal_surface_energy_J_per_m2": 3.13, "ceramic_surface_energy_mean_of_both_faces_J_per_m2": 2.89, "first_layer_above_highest_ceramic_atom_angstrom": 0.83, "first_layer_to_nearest_ceramic_atom": {"Cr–Mo": {"least_angstrom": 2.67, "mean_angstrom": 2.83, "film_atoms": 20, "film_atoms_near_the_least": 18, "near_means_within_angstrom": 0.35}, "Cr–N": {"least_angstrom": 1.87, "mean_angstrom": 1.96, "film_atoms": 20, "film_atoms_near_the_least": 20, "near_means_within_angstrom": 0.35}}, "in_the_top_angstrom_of_a_cell_of_the_bare_face": "2 N", "area_angstrom2": 111.6, "film_principal_strains": [-0.0442, -0.0479], "angle_as_laid_between_film_shortest_in_plane_bond_and_face_shortest_repeat_degrees": 54.6, "k_mesh": [5, 2, 1], "crystals": ["MoN is indexed in P63mc, with a = 5.723 Å, c = 5.630 Å, as DFT relaxed it. It started from the Crystallography Open Database's entry 1532798, which PET-MAD relaxed first."], "structure_relaxed_by_PET_MAD": {"cell_angstrom": [[0.0, -5.63, 0.0], [19.827, 0.0, 0.0], [0.0, 0.0, 26.339]], "elements": ["Mo", "Mo", "Mo", "Mo", "N", "N", "N", "N", "N", "N", "N", "N", "Mo", "Mo", "Mo", "Mo", "Mo", "Mo", "N", "N", "N", "N", "N", "N", "Mo", "Mo", "Mo", "Mo", "N", "N", "Mo", "Mo", "Mo", "Mo", "Mo", "Mo", "N", "N", "N", "N", "N", "N", "N", "N", "Mo", "Mo", "Mo", "Mo", "N", "N", "N", "N", "N", "N", "Mo", "Mo", "Mo", "Mo", "Mo", "Mo", "Mo", "Mo", "N", "N", "Mo", "Mo", "Mo", "Mo", "N", "N", "N", "N", "N", "N", "N", "N", "Mo", "Mo", "Mo", "Mo", "N", "N", "N", "N", "Mo", "Mo", "N", "N", "Mo", "Mo", "Mo", "Mo", "Mo", "Mo", "N", "N", "Cr", "Cr", "Cr", "Cr", "Cr", "Cr", "Cr", "Cr", "Cr", "Cr", "Cr", "Cr", "Cr", "Cr", "Cr", "Cr", "Cr", "Cr", "Cr", "Cr", "Cr", "Cr", "Cr", "Cr", "Cr", "Cr", "Cr", "Cr", "Cr", "Cr", "Cr", "Cr", "Cr", "Cr", "Cr", "Cr", "Cr", "Cr", "Cr", "Cr", "Cr", "Cr", "Cr", "Cr", "Cr", "Cr", "Cr", "Cr", "Cr", "Cr", "Cr", "Cr", "Cr", "Cr", "Cr", "Cr", "Cr", "Cr", "Cr", "Cr", "Cr", "Cr", "Cr", "Cr", "Cr", "Cr", "Cr", "Cr", "Cr", "Cr", "Cr", "Cr", "Cr", "Cr", "Cr", "Cr", "Cr", "Cr", "Cr", "Cr"], "positions_angstrom": [[12.288, -2.838, 12.549], [2.422, -2.947, 12.442], [17.375, -0.128, 12.439], [7.518, -0.128, 12.52], [15.794, -1.404, 12.51], [5.687, -1.472, 12.892], [14.032, -4.096, 12.639], [4.017, -4.21, 12.519], [17.946, -4.279, 13.717], [6.543, -4.341, 13.666], [13.326, -1.466, 13.673], [1.896, -1.462, 13.729], [12.406, -0.027, 12.506], [2.489, -0.004, 12.431], [17.318, -2.823, 12.426], [7.461, -2.94, 12.504], [14.98, -2.817, 11.139], [5.086, -2.798, 11.216], [13.226, -1.512, 11.1], [3.278, -1.521, 11.155], [16.536, -4.328, 11.144], [6.585, -4.345, 11.102], [10.914, -4.226, 13.225], [0.749, -4.229, 12.524], [0.008, 0.001, 11.139], [9.95, 1.164, 11.362], [19.8, -2.79, 11.139], [9.879, -1.235, 11.38], [19.05, -1.413, 12.547], [8.92, -1.593, 13.228], [14.753, -5.606, 11.179], [4.809, -5.637, 11.171], [17.254, -2.796, 9.722], [7.345, -2.776, 9.789], [12.421, -5.598, 9.802], [2.575, -5.614, 9.728], [10.787, -1.369, 9.584], [0.799, -1.373, 9.747], [19.029, -4.185, 9.751], [9.029, -4.106, 9.604], [14.028, -4.19, 9.731], [4.136, -4.164, 9.737], [15.699, -1.337, 9.721], [5.772, -1.357, 9.743], [17.416, -5.621, 9.601], [7.503, -5.621, 9.601], [12.324, -2.806, 9.601], [2.41, -2.806, 9.601], [18.174, -1.539, 8.288], [8.261, -1.539, 8.288], [11.565, -4.354, 8.288], [1.652, -4.354, 8.288], [16.521, -4.176, 8.288], [6.608, -4.176, 8.288], [10.049, -2.806, 8.288], [0.136, -2.806, 8.288], [14.87, -0.02, 8.288], [4.957, -0.02, 8.288], [14.87, -2.835, 8.288], [4.957, -2.835, 8.288], [19.691, -5.621, 8.288], [9.777, -5.621, 8.288], [13.218, -1.361, 8.288], [3.305, -1.361, 8.288], [12.362, -2.816, 6.882], [2.448, -2.816, 6.882], [17.377, -0.001, 6.88], [7.464, -0.001, 6.88], [15.754, -1.372, 6.889], [5.84, -1.372, 6.889], [13.986, -4.188, 6.888], [4.072, -4.188, 6.888], [18.964, -4.133, 6.86], [9.051, -4.133, 6.86], [10.774, -1.318, 6.861], [0.861, -1.318, 6.861], [12.428, -5.617, 6.649], [2.514, -5.617, 6.649], [17.312, -2.8, 6.65], [7.398, -2.8, 6.65], [13.339, -1.473, 5.532], [3.426, -1.473, 5.532], [11.457, -4.289, 5.5], [1.543, -4.289, 5.5], [14.985, -2.859, 5.676], [5.072, -2.859, 5.676], [16.4, -4.289, 5.532], [6.487, -4.289, 5.532], [19.663, -0.094, 5.665], [9.75, -0.094, 5.665], [0.164, -2.909, 5.664], [10.077, -2.909, 5.664], [14.755, -0.044, 5.676], [4.842, -0.044, 5.676], [18.282, -1.473, 5.5], [8.369, -1.473, 5.5], [21.752, -5.671, 14.975], [17.934, -5.712, 14.956], [13.947, -5.745, 14.804], [9.902, -5.703, 13.968], [25.712, -5.817, 14.651], [21.753, -8.521, 14.97], [17.934, -8.49, 14.962], [13.946, -8.679, 14.601], [9.941, -8.516, 14.438], [25.737, -8.47, 14.668], [23.757, -7.102, 14.543], [19.72, -7.087, 14.541], [16.039, -7.1, 14.504], [11.824, -7.111, 14.822], [7.891, -7.153, 14.839], [23.628, -4.283, 14.505], [19.973, -4.271, 14.515], [15.928, -4.302, 14.614], [11.966, -4.33, 14.842], [8.02, -4.387, 14.829], [23.823, -5.71, 16.701], [19.839, -5.704, 16.788], [15.885, -5.707, 16.736], [11.89, -5.715, 16.751], [7.933, -5.725, 16.735], [23.82, -8.528, 16.704], [19.84, -8.517, 16.788], [15.852, -8.519, 16.699], [11.898, -8.528, 16.708], [7.956, -8.544, 16.708], [21.811, -7.11, 16.832], [17.864, -7.111, 16.811], [13.936, -7.106, 16.714], [9.9, -7.111, 16.674], [25.735, -7.131, 16.734], [21.814, -4.296, 16.814], [17.874, -4.295, 16.826], [13.936, -4.285, 16.748], [9.944, -4.323, 16.676], [25.735, -4.31, 16.714], [21.819, -5.715, 18.756], [17.854, -5.715, 18.756], [13.889, -5.715, 18.756], [9.923, -5.715, 18.756], [25.785, -5.715, 18.756], [21.819, -8.53, 18.756], [17.854, -8.53, 18.756], [13.889, -8.53, 18.756], [9.923, -8.53, 18.756], [25.785, -8.53, 18.756], [23.802, -7.123, 18.757], [19.837, -7.123, 18.757], [15.871, -7.123, 18.757], [11.906, -7.123, 18.757], [7.941, -7.123, 18.757], [23.802, -4.308, 18.757], [19.837, -4.308, 18.757], [15.871, -4.308, 18.757], [11.906, -4.308, 18.757], [7.941, -4.308, 18.757], [23.802, -5.715, 20.839], [19.837, -5.715, 20.839], [15.871, -5.715, 20.839], [11.906, -5.715, 20.839], [7.941, -5.715, 20.839], [23.802, -8.53, 20.839], [19.837, -8.53, 20.839], [15.871, -8.53, 20.839], [11.906, -8.53, 20.839], [7.941, -8.53, 20.839], [21.819, -7.123, 20.839], [17.854, -7.123, 20.839], [13.889, -7.123, 20.839], [9.923, -7.123, 20.839], [25.785, -7.123, 20.839], [21.819, -4.308, 20.839], [17.854, -4.308, 20.839], [13.889, -4.308, 20.839], [9.923, -4.308, 20.839], [25.785, -4.308, 20.839]]}, "structure_relaxed_by_DFT": {"cell_angstrom": [[0.0, -5.63, 0.0], [19.827, 0.0, 0.0], [0.0, 0.0, 26.339]], "elements": ["Mo", "Mo", "Mo", "Mo", "N", "N", "N", "N", "N", "N", "N", "N", "Mo", "Mo", "Mo", "Mo", "Mo", "Mo", "N", "N", "N", "N", "N", "N", "Mo", "Mo", "Mo", "Mo", "N", "N", "Mo", "Mo", "Mo", "Mo", "Mo", "Mo", "N", "N", "N", "N", "N", "N", "N", "N", "Mo", "Mo", "Mo", "Mo", "N", "N", "N", "N", "N", "N", "Mo", "Mo", "Mo", "Mo", "Mo", "Mo", "Mo", "Mo", "N", "N", "Mo", "Mo", "Mo", "Mo", "N", "N", "N", "N", "N", "N", "N", "N", "Mo", "Mo", "Mo", "Mo", "N", "N", "N", "N", "Mo", "Mo", "N", "N", "Mo", "Mo", "Mo", "Mo", "Mo", "Mo", "N", "N", "Cr", "Cr", "Cr", "Cr", "Cr", "Cr", "Cr", "Cr", "Cr", "Cr", "Cr", "Cr", "Cr", "Cr", "Cr", "Cr", "Cr", "Cr", "Cr", "Cr", "Cr", "Cr", "Cr", "Cr", "Cr", "Cr", "Cr", "Cr", "Cr", "Cr", "Cr", "Cr", "Cr", "Cr", "Cr", "Cr", "Cr", "Cr", "Cr", "Cr", "Cr", "Cr", "Cr", "Cr", "Cr", "Cr", "Cr", "Cr", "Cr", "Cr", "Cr", "Cr", "Cr", "Cr", "Cr", "Cr", "Cr", "Cr", "Cr", "Cr", "Cr", "Cr", "Cr", "Cr", "Cr", "Cr", "Cr", "Cr", "Cr", "Cr", "Cr", "Cr", "Cr", "Cr", "Cr", "Cr", "Cr", "Cr", "Cr", "Cr"], "positions_angstrom": [[12.224, -2.814, 12.582], [2.484, -2.876, 12.477], [17.321, -0.056, 12.48], [7.538, -0.122, 12.519], [15.812, -1.442, 12.659], [5.844, -1.36, 12.658], [13.935, -4.089, 12.624], [4.017, -4.242, 12.643], [17.896, -4.3, 13.849], [6.579, -4.358, 13.736], [13.272, -1.457, 13.732], [1.956, -1.484, 13.849], [12.409, -0.016, 12.524], [2.52, -0.048, 12.492], [17.303, -2.868, 12.495], [7.484, -2.941, 12.541], [14.968, -2.781, 11.203], [5.099, -2.802, 11.22], [13.192, -1.495, 11.13], [3.318, -1.499, 11.168], [16.506, -4.303, 11.164], [6.626, -4.332, 11.12], [10.924, -4.215, 13.278], [1.136, -4.283, 11.938], [-0.03, -0.038, 11.056], [9.915, 1.217, 11.425], [19.823, -2.843, 11.059], [9.901, -1.203, 11.421], [18.708, -1.459, 11.998], [8.912, -1.601, 13.258], [14.747, -5.608, 11.203], [4.85, -5.606, 11.198], [17.214, -2.817, 9.751], [7.379, -2.77, 9.832], [12.367, -5.598, 9.854], [2.609, -5.636, 9.747], [10.756, -1.378, 9.617], [0.83, -1.358, 9.687], [18.997, -4.174, 9.687], [9.07, -4.115, 9.624], [14.018, -4.202, 9.772], [4.13, -4.151, 9.766], [15.689, -1.338, 9.756], [5.785, -1.364, 9.768], [17.416, -5.621, 9.601], [7.503, -5.621, 9.601], [12.324, -2.806, 9.601], [2.41, -2.806, 9.601], [18.174, -1.539, 8.288], [8.261, -1.539, 8.288], [11.565, -4.354, 8.288], [1.652, -4.354, 8.288], [16.521, -4.176, 8.288], [6.608, -4.176, 8.288], [10.049, -2.806, 8.288], [0.136, -2.806, 8.288], [14.87, -0.02, 8.288], [4.957, -0.02, 8.288], [14.87, -2.835, 8.288], [4.957, -2.835, 8.288], [19.691, -5.621, 8.288], [9.777, -5.621, 8.288], [13.218, -1.361, 8.288], [3.305, -1.361, 8.288], [12.362, -2.816, 6.882], [2.448, -2.816, 6.882], [17.377, -0.001, 6.88], [7.464, -0.001, 6.88], [15.754, -1.372, 6.889], [5.84, -1.372, 6.889], [13.986, -4.188, 6.888], [4.072, -4.188, 6.888], [18.964, -4.133, 6.86], [9.051, -4.133, 6.86], [10.774, -1.318, 6.861], [0.861, -1.318, 6.861], [12.428, -5.617, 6.649], [2.514, -5.617, 6.649], [17.312, -2.8, 6.65], [7.398, -2.8, 6.65], [13.339, -1.473, 5.532], [3.426, -1.473, 5.532], [11.457, -4.289, 5.5], [1.543, -4.289, 5.5], [14.985, -2.859, 5.676], [5.072, -2.859, 5.676], [16.4, -4.289, 5.532], [6.487, -4.289, 5.532], [19.663, -0.094, 5.665], [9.75, -0.094, 5.665], [0.164, -2.909, 5.664], [10.077, -2.909, 5.664], [14.755, -0.044, 5.676], [4.842, -0.044, 5.676], [18.282, -1.473, 5.5], [8.369, -1.473, 5.5], [21.347, -5.675, 15.097], [18.351, -5.736, 15.097], [14.105, -5.766, 14.858], [9.949, -5.748, 14.029], [25.559, -5.934, 14.528], [21.335, -8.561, 15.094], [18.341, -8.491, 15.098], [14.145, -8.72, 14.418], [9.919, -8.548, 14.628], [25.613, -8.611, 14.84], [23.488, -7.169, 14.923], [19.798, -7.096, 13.525], [16.247, -7.12, 14.643], [11.864, -7.109, 14.968], [7.87, -7.155, 14.937], [23.442, -4.317, 14.629], [19.875, -4.281, 13.493], [16.2, -4.341, 14.929], [11.993, -4.321, 14.943], [8.007, -4.415, 14.946], [23.758, -5.727, 16.942], [19.845, -5.737, 17.194], [15.947, -5.737, 16.988], [11.945, -5.734, 17.015], [7.908, -5.749, 17.009], [23.744, -8.564, 16.98], [19.843, -8.551, 17.194], [15.928, -8.531, 16.938], [11.918, -8.546, 16.982], [7.94, -8.568, 16.975], [21.799, -7.14, 17.148], [17.882, -7.136, 17.114], [13.945, -7.142, 16.976], [9.907, -7.132, 16.964], [25.725, -7.152, 16.955], [21.806, -4.325, 17.114], [17.89, -4.321, 17.151], [13.962, -4.31, 16.95], [9.946, -4.351, 16.964], [25.744, -4.342, 16.974], [21.826, -5.737, 19.157], [17.861, -5.737, 19.157], [13.896, -5.737, 19.157], [9.93, -5.737, 19.157], [25.792, -5.737, 19.157], [21.826, -8.552, 19.157], [17.861, -8.552, 19.157], [13.896, -8.552, 19.157], [9.93, -8.552, 19.157], [25.792, -8.552, 19.157], [23.809, -7.144, 19.157], [19.844, -7.144, 19.157], [15.878, -7.144, 19.157], [11.913, -7.144, 19.157], [7.948, -7.144, 19.157], [23.809, -4.329, 19.157], [19.844, -4.329, 19.157], [15.878, -4.329, 19.157], [11.913, -4.329, 19.157], [7.948, -4.329, 19.157], [23.809, -5.737, 21.239], [19.844, -5.737, 21.239], [15.878, -5.737, 21.239], [11.913, -5.737, 21.239], [7.948, -5.737, 21.239], [23.809, -8.552, 21.239], [19.844, -8.552, 21.239], [15.878, -8.552, 21.239], [11.913, -8.552, 21.239], [7.948, -8.552, 21.239], [21.826, -7.144, 21.239], [17.861, -7.144, 21.239], [13.896, -7.144, 21.239], [9.93, -7.144, 21.239], [25.792, -7.144, 21.239], [21.826, -4.329, 21.239], [17.861, -4.329, 21.239], [13.896, -4.329, 21.239], [9.93, -4.329, 21.239], [25.792, -4.329, 21.239]]}, "notes_on_the_results": {"warnings": ["The first layer has been pulled out of shape. For 2 of its 20 Cr, the nearest atom of the film's other layers is 3.91 to 3.94 Å away, against 2.51 Å as it was laid. Parting the film just behind that layer wasn't calculated.", "Relaxed from where they part, the two sides would give 3.93 J/m². The work to part is less, since a side lies lower when it's relaxed as it was first made.", "By PET-MAD's energies of known phases, these two would react, by 0.07 eV an atom. This is their contact before any new phase has grown."]}, "run_times": ["search of a film's placings with PET-MAD (176 atoms): 473 s on 16 vCPUs (AMD EPYC).", "r²SCAN+rVV10 relaxation of a slab in our DFT code, 2 runs (176 atoms): 2,810 to 4,877 s each on 60 vCPUs (AMD EPYC).", "r²SCAN+rVV10 relaxation of a slab in our DFT code, 5 runs (80 to 96 atoms): 115 to 2,281 s each on 16 vCPUs (AMD EPYC, Intel Xeon)."]}